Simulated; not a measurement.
{"formula": "Ag2CdSnTe3S", "space_group": "Cm", "property": "surface energy and band edges", "of": {"face": "(0 1 0)", "termination": "half a plane of Te, with Ag at 0.23 Å beneath it as cut"}, "method": {"name": "r²SCAN+rVV10 on a slab", "program": "dft"}, "notes": ["The cut leaves half of one plane on each side, and a face that ends in a whole plane can have very different values.", "The cut breaks 7.3 Ag–Te (2.76 to 2.79 Å) and 3.6 Cd–Te (2.83 Å) bonds per nm², for the two new faces together.", "The slab is bare and stoichiometric. A learned potential (PET-OMat) chose its cut and starting positions, from which r²SCAN+rVV10 relaxed it.", "The values leave out spin–orbit coupling.", "The remaining notes are on the crystal's structure and ground state.", "The ground state's two gaps alone don't show whether spin–orbit coupling has inverted the bands.", "r²SCAN+rVV10 puts Cu's and Ag's filled d levels too high, so such a compound's gap is typically 0.6 to 1.1 eV too narrow, and can close."], "caution": "Some of these results are doubtful; see the notes after them.", "values": {"surface_energy_J_per_m2": null, "ionisation_energy_eV": null, "electron_affinity_eV": null}, "structure": {"cell": {"a": 8.717, "b": 8.92, "c": 7.634, "beta": 124.19}, "sites": [["Ag", "4b", 0, 0.2223, 0], ["Cd", "2a", 0.4851, 0, 0.4593], ["Sn", "2a", 0.0106, 0, 0.4704], ["Te", "2a", 0.6248, 0, 0.2001], ["Te", "4b", 0.1201, 0.2478, 0.7316], ["S", "2a", 0.1262, 0, 0.2415]], "relaxed_in": "r²SCAN+rVV10", "starting_structure": "a calculated one from the Open Quantum Materials Database", "slab": {"atoms": 24, "thickness_A": 13.4, "surface_cell": {"a": 7.63, "b": 7.71, "gamma": 110.8}}}, "ground_state": {"method": "r²SCAN+rVV10", "program": "dft", "energy_above_hull_meV_per_atom": 53, "magnetic_order": "none"}, "notes_on_the_results": {"notes": ["More than 3.5 Å below the face, neighbouring atoms move 0.5 Å against each other as the slab relaxes, so it may no longer be a piece of this crystal. So its figures are unreliable, and none is given as a value."], "on_the_method": {"known_error": "None applies, since it gives no value."}}, "run_times": {"this_property": ["The learned potential PET-OMat, first guess at the structure, which DFT may not use (8 atoms): 10 s on 4 vCPUs (Intel Xeon).", "The learned potential PET-OMat, screening and relaxations of candidate slabs, 4 runs (at most 128 atoms): from 61 s (1 face) to 5.6 min (13 faces) on 16 vCPUs, summing to 9.3 min.", "r²SCAN+rVV10 single point (24 atoms, 25 k-points, cell with vacuum): 4 s on one H100 GPU.", "r²SCAN+rVV10 single point, 4 runs (8 atoms): from 24 s (128 k-points) to 3.3 min (864 k-points) on 4 vCPUs, summing to 5.4 min.", "r²SCAN+rVV10 single point, 2 runs (32 atoms, cell with vacuum): 51 s (20 k-points) and 2.3 min (72 k-points) on 16 vCPUs (AMD EPYC).", "r²SCAN+rVV10 relaxation in a fixed cell, 12 runs (cell with vacuum): from 25 s (24 atoms, 12 k-points, 6 steps) to 7.2 min (64 atoms, 6 k-points, 11 steps) on 16 vCPUs, summing to 26 min.", "r²SCAN+rVV10 single point, 29 runs: from 9 s (24 atoms, 9 k-points, cell with vacuum) to 7.4 min (64 atoms, 35 k-points, cell with vacuum) on 16 vCPUs, summing to 66 min.", "r²SCAN+rVV10 single point (16 atoms, 72 k-points): 76 s on 4 vCPUs (Intel Xeon 6975P-C).", "r²SCAN+rVV10 single point with band energies, 4 runs (cell with vacuum): from 43 s (32 atoms, 20 k-points, bands at 20 k-points) to 2.2 min (64 atoms, 12 k-points, bands at 17 k-points) on 16 vCPUs (AMD EPYC), summing to 7.3 min.", "HSE06 single point with band energies, 2 runs (8 atoms, 75 k-points): 48 s (bands at 3 k-points) and 50 s (bands at 5 k-points) on 16 vCPUs (AMD EPYC).", "HSE06 single point (8 atoms, 75 k-points): 59 s on 16 vCPUs (Intel Xeon 6975P-C).", "r²SCAN+rVV10 single point with band energies (8 atoms, 75 k-points, bands at 1 k-point): 8 s on 4 vCPUs (AMD EPYC 9R45).", "HSE06 single point, 2 runs (24 atoms, 9 k-points, cell with vacuum): 2.8 to 3.2 min each on 16 vCPUs (Intel Xeon).", "Together these used 33 vCPU-hours and 4 s of an H100.", "These runs were for 8 cuts of its faces together."]}}